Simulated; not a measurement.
{"formula": "Ba2Au3Sn", "space_group": "Imm2", "property": "orbital make-up of the electronic states", "method": {"name": "r²SCAN, with Löwdin's projections of the states", "program": "our DFT code", "known_error": "In our tests on 61 crystals, our DFT code and VASP agreed within 0.05 eV on a centre and 1 point on a share nine times in ten, but another choice of orbitals often changes a share by 10 to 60% of itself, and typically moves a centre by 0.1 eV, or by 0.3 for an early metal's d and 0.7 for a metal's p."}, "notes": ["Our DFT code projects the states on free atoms' orbitals, made orthogonal by Löwdin's method, and our own script averages over energy, so counts and shares are approximate.", "A shell's centre is the mean energy of the middle 80% of its filled states, over all its element's atoms, and its marks are the means around their 10% and 90% points. Its count includes its share of the bonds, so a formally empty shell has one too.", "Energies are from the Fermi level, and states are counted down to −12 eV, or −17 for Ba 5p, Sn 5s and Sn 5p. A shell may have gaps between its marks, so its centre is a mean and needn't be a level. Weight in a distant band can pull a mark far out, and the centre too.", "Densities of states are of both spins, and are converged to about 5%, except beside narrow peaks and in dips. Those at the Fermi level are averaged over about 0.1 eV, so beside a steep edge they take in its tail.", "The rest of the states lies in shells that aren't named, such as most elements' outer s, or in no orbital, as between the atoms. Most metals' empty p shells aren't projected on, so their neighbours' counts and shares take in part of that weight.", "The empty d shell of Ba is projected on for the shares, and not for the counts.", "The d shell of Ba is wide enough to take in part of the neighbours' states, so its weight at the Fermi level can be too high.", "These states are calculated without spin–orbit coupling, which would split Au 5d, Ba 5p and Sn 5p."], "values": {"filled_shells": {"Ba 5p": {"electrons_per_atom": 6.0, "centre_eV": -13.93, "lower_mark_eV": -14.1, "upper_mark_eV": -13.8}, "Au 5d": {"electrons_per_atom": 9.8, "centre_eV": -4.44, "lower_mark_eV": -5.5, "upper_mark_eV": -3.2}, "Sn 5s": {"electrons_per_atom": 1.7, "centre_eV": -7.21, "lower_mark_eV": -8.5, "upper_mark_eV": -2.3}, "Sn 5p": {"electrons_per_atom": 3.5, "centre_eV": -2.08, "lower_mark_eV": -5.5, "upper_mark_eV": -0.2}}, "states_at_the_fermi_level_per_eV_per_atom": 0.47, "mean_states_per_eV_per_atom_in_ranges_from_the_fermi_level": {"−1.5 to 0 eV": 0.42, "−0.3 to 0 eV": 0.58, "0 to 0.3 eV": 0.44, "0 to 1.5 eV": 0.6}, "shares_at_the_fermi_level_percent": {"Sn 5p": 40, "Ba 5d": 30, "Au 5d": 8, "Sn 5s": 1, "the rest": 21}, "states_at_the_fermi_level_per_eV_per_atom_of_its_element": {"Ba 5d": 0.42, "Au 5d": 0.078, "Sn 5s": 0.035, "Sn 5p": 1.13}}, "structure": {"cell": {"a": 4.722, "b": 4.663, "c": 16.603}, "sites": [["Ba", "2a", 0, 0, 0], ["Ba", "2b", 0, 0.5, 0.2372], ["Au", "2a", 0, 0, 0.4075], ["Au", "2a", 0, 0, 0.5751], ["Au", "2b", 0, 0.5, 0.6666], ["Sn", "2b", 0, 0.5, 0.8338]], "relaxed_in": "r²SCAN", "starting_structure": "a calculated one from the Alexandria database"}, "ground_state": {"method": "r²SCAN", "program": "our DFT code", "energy_above_hull_meV_per_atom": 53, "magnetic_order": "none"}, "notes_on_the_results": {"notes": ["Within 1.5 eV of the Fermi level the density of states, per eV and atom and averaged over about 0.1 eV, is highest (0.91) at +1.35 eV. Within 1.5 eV of the Fermi level it is lowest (0.20) at −1.30 eV.", "The remaining notes are on the crystal's structure and ground state.", "Another structure of this formula, one from Alexandria in space group Pmm2, lies 12 meV per atom below the crystal."]}, "run_times": {"this_property": ["Our DFT code, r²SCAN single point with density of states, 2 runs (6 atoms, 8×8×8 k-mesh, 15×15×15 k-mesh for the density of states): 67 to 71 s each on 16 vCPUs.", "Of these, the runs added for the analysis of the shells (methods run: r²SCAN) used 19 vCPU-minutes.", "Of these, the runs added for the analysis of the Fermi level (methods run: r²SCAN) used 18 vCPU-minutes.", "A calculation may also rest on runs that weren't added for it."]}}